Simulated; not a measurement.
{"formula": "CsBaMnS4", "space_group": "P2_1/m", "property": "magnetic ground state among collinear orders", "method": {"name": "r²SCAN+rVV10", "program": "dft", "known_error": "On insulators without a U in our tests, it told rightly whether a magnet has a net moment or is an antiferromagnet in 124 of 135, missed measured ordered moments by 0.4 μB on average, and gave an order to 9 of 22 that really have none. Its competing phases and elements may have used any of our builds. Put on one zero, their energies agreed within 0.13 meV per atom in nine of ten, but about one magnetic run in fifty ended in another state."}, "notes": ["The moments are spins alone, and a site's is that within a sphere whose radius is about 0.4 of its atom's shortest bond.", "Without a U, the gap in r²SCAN+rVV10 of a compound with moments on an open d shell can be several times too narrow."], "caution": "Some of these results are doubtful; see the notes after them.", "structure": {"cell": {"a": 6.478, "b": 6.774, "c": 9.806, "beta": 110.52}, "sites": [["Cs", "2e", 0.1522, 0.25, 0.4051], ["Ba", "2e", 0.2803, 0.25, 0.9749], ["Mn", "2e", 0.6582, 0.25, 0.7886], ["S", "2e", 0.8184, 0.25, 0.02], ["S", "2e", 0.881, 0.25, 0.6789], ["S", "4f", 0.4544, 0.0016, 0.739]], "relaxed_in": "r²SCAN+rVV10", "starting_structure": "a calculated one from the Alexandria database"}, "values": {"magnetic_order": "ferromagnetic", "kind_of_order_is_decided_in_this_method": true, "net_moment_μB_per_formula_unit": 2.0, "magnetisation_T": 0.12, "site_moments_μB": {"Mn": 1.84}, "list_of_orders": [{"order": "parallel spins", "energy_meV_per_magnetic_atom": 0}, {"order": "spins opposed in none of the Mn–Mn pairs at 5.95 Å, none at 6.23 Å and all at 6.29 Å", "energy_meV_per_magnetic_atom": 1.2}, {"order": "spins opposed in half of the Mn–Mn pairs at 5.95 Å, half at 6.23 Å and half at 6.29 Å", "energy_meV_per_magnetic_atom": 1.5}, {"order": "spins opposed in 3/4 of the Mn–Mn pairs at 5.95 Å, 1/4 at 6.23 Å and 3/4 at 6.29 Å", "energy_meV_per_magnetic_atom": 3.7}, {"order": "spins opposed in all of the Mn–Mn pairs at 5.95 Å, none at 6.23 Å and none at 6.29 Å", "energy_meV_per_magnetic_atom": 4.7}]}, "ground_state": {"method": "r²SCAN+rVV10", "program": "dft", "energy_above_hull_meV_per_atom": 61}, "notes_on_the_results": {"notes": ["By their coarse meshes of k-points, the list's energies can be several meV off.", "This is the lowest state found from 17 collinear starts. The list's distances and energies, per Mn, are from rougher runs with fewer k-points, on the structure relaxed from parallel spins. With the full k-points, and relaxed only where that promised a gain, the best other state lies 1.2 meV per Mn higher. The list leaves out further states, from +5.3 up."]}}